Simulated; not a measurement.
{"formula": "C8H16", "space_group": "P2_1/c", "property": "Bader charges", "method": {"name": "r²SCAN+rVV10, with Bader's analysis of the density", "program": "our DFT code", "known_error": "In our tests on over 100 crystals, our DFT code's and VASP's mean charges of an element differed by 0.01 e in the median, and by about 0.3 e at most, in perchlorates, where our DFT code's match a calculation with all the electrons."}, "notes": ["Sites are numbered by element in the order of the structure's list, and are given only where an element's atoms differ by 0.05 e or more.", "A Bader charge is not an oxidation state: in a salt it's usually smaller, and in an alloy it also counts how the atoms share the space.", "Our own script averages the atoms' charges, and gives any maximum of the density on a bond between two like atoms of a non-metal or metalloid to those atoms.", "The remaining notes are on the crystal's structure and ground state.", "In a crystal of molecules, the gap in r²SCAN+rVV10 was typically 35 to 45% narrower than by G₀W₀ in our tests."], "structure": {"cell": {"a": 5.906, "b": 5.316, "c": 11.47, "beta": 103.34}, "sites": [["C", "4e", 0.042, 0.0422, 0.1293], ["C", "4e", 0.1332, 0.1537, 0.933], ["C", "4e", 0.2367, 0.0867, 0.064], ["C", "4e", 0.4042, 0.2112, 0.6264], ["H", "4e", 0.0485, 0.7215, 0.3666], ["H", "4e", 0.047, 0.1623, 0.4299], ["H", "4e", 0.1166, 0.5129, 0.7222], ["H", "4e", 0.2721, 0.1764, 0.885], ["H", "4e", 0.3114, 0.0335, 0.6285], ["H", "4e", 0.3331, 0.5907, 0.5656], ["H", "4e", 0.4843, 0.2369, 0.2189], ["H", "4e", 0.4566, 0.6766, 0.9201]], "relaxed_in": "r²SCAN+rVV10", "starting_structure": "a measured one from the Crystallography Open Database"}, "values": {"mean_charges_e": {"C": 0.02, "H": -0.01}, "charges_of_unlike_sites_e": {"C1": 0.02, "C2": 0.02, "C3": 0.06, "C4": -0.02}, "mean_basin_volumes_Å3": {"C": 8.3, "H": 6.8}}, "ground_state": {"method": "r²SCAN+rVV10", "program": "our DFT code", "energy_above_hull_meV_per_atom": 31, "magnetic_order": "none"}, "notes_on_the_results": {"notes": ["The remaining notes are on the crystal's structure and ground state.", "Its volume ends 8% smaller than in the measured structure from which it began. The calculation leaves out thermal and zero-point expansion."]}, "run_times": {"this_property": ["Our DFT code, r²SCAN+rVV10 single point with Bader charges (48 atoms, 120 k-points): 13 s on 16 vCPUs (AMD EPYC)."]}}